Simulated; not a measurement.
{"formula": "BaNd2Ti3O10", "space_group": "P2_1/m", "property": "relaxed structure and ground state", "method": {"name": "B3LYP", "program": "our DFT code", "in_general": "The crystal is relaxed with density functional theory in our DFT code, a plane-wave PAW code, using B3LYP, a hybrid functional that was fitted to molecules, with a fifth of exact exchange, with spin. DFT starts from a learned potential's guess (PET-MAD or PET-OMat) where that lies near the starting structure, and from the starting structure too where the guess goes far. A few collinear magnetic orders are tried wherever a moment survives, and the relaxation keeps the starting symmetry unless such an order lowers it. All this is at 0 K, for perfectly ordered crystals, without zero-point energy, spin–orbit coupling, a Hubbard U or long-range dispersion forces. Here r²SCAN relaxes each crystal first and searches its magnetic orders. B3LYP then relaxes it again on a coarser k-mesh, and its energy is corrected to the usual mesh by the change that r²SCAN shows between the two. In HSE06, where we tested it, that leaves an error of about 2 meV per atom in an insulator, and up to 20 in a metal. Where both functionals give a crystal no moments and a gap of over 0.15 eV, and r²SCAN shows that the coarser mesh displaces its structure, that is corrected in the same way.", "caveats": ["Holding 4f in the core can leave false steps in formation energy against La and Lu, which keep it in the valence. We haven't measured them in B3LYP. A frozen 4f shell overstates the lanthanides' contraction. In our r²SCAN tests against measured cells, insulators' volumes were typically 2% too large with Pr or Nd and 1 to 2% too small with Dy to Tm, against 0.5% too large with Y, La or Lu.", "Our PAW files hold the 4f electrons of Nd in the core, as those of a trivalent ion, so its 4f moments and levels are left out unless a method treats that shell by name."]}, "notes": ["Nd is calculated as trivalent, with its 4f electrons held in the core, so their moment and levels are left out. Its PAW file is pslibrary's, regenerated by Quantum ESPRESSO 7.5's atomic code with an added f projector that was set by agreement with VASP.", "Holding 4f in the core can leave false steps in formation energy against La and Lu, which keep it in the valence. We haven't measured them in B3LYP. A frozen 4f shell overstates the lanthanides' contraction. In our r²SCAN tests against measured cells, insulators' volumes were typically 2% too large with Pr or Nd and 1 to 2% too small with Dy to Tm, against 0.5% too large with Y, La or Lu."], "values": {"volume_Å3_per_atom": 13.5, "density_g_per_cm3": 5.61, "band_gap_eV": 4.22, "magnetic_order_without_4f_moments": "none"}, "structure": {"cell": {"a": 7.721, "b": 7.652, "c": 14.758, "beta": 97.71}, "sites": [["Ba", "2e", 0.134, 0.25, 0.5182], ["Ba", "2e", 0.6344, 0.25, 0.5469], ["Nd", "2e", 0.2372, 0.25, 0.8467], ["Nd", "2e", 0.3011, 0.25, 0.1441], ["Nd", "2e", 0.7205, 0.25, 0.8423], ["Nd", "2e", 0.8078, 0.25, 0.146], ["Ti", "2a", 0, 0, 0], ["Ti", "2b", 0.5, 0, 0], ["Ti", "4f", 0.0692, 0.4987, 0.2919], ["Ti", "4f", 0.4251, 0.5046, 0.7048], ["O", "2e", 0.073, 0.25, 0.2843], ["O", "2e", 0.4172, 0.25, 0.7212], ["O", "2e", 0.5581, 0.25, 0.2527], ["O", "2e", 0.5429, 0.25, 1.034], ["O", "2e", 0.9325, 0.25, 0.9816], ["O", "2e", 0.9531, 0.25, 0.7512], ["O", "4f", 0.0591, 0.0447, 0.129], ["O", "4f", 0.0866, 0.5372, 0.4099], ["O", "4f", 0.1896, 0.5089, 0.7487], ["O", "4f", 0.245, 0.0518, 0.9815], ["O", "4f", 0.3177, 0.5133, 0.2746], ["O", "4f", 0.3839, -0.0043, 0.5857], ["O", "4f", 0.5034, 0.4561, 0.8728]], "relaxed_in": "B3LYP", "starting_structure": "a calculated one from the Materials Project", "before_relaxation": {"space_group": "P2_1/m", "cell": {"a": 7.785, "b": 7.676, "c": 14.544, "beta": 97.55}, "sites": [["Ba", "2e", 0.1287, 0.25, 0.5058], ["Ba", "2e", 0.6348, 0.25, 0.5336], ["Nd", "2e", 0.215, 0.25, 0.8518], ["Nd", "2e", 0.2931, 0.25, 0.1675], ["Nd", "2e", 0.7051, 0.25, 0.844], ["Nd", "2e", 0.7847, 0.25, 0.1351], ["Ti", "2a", 0, 0, 0], ["Ti", "2b", 0.5, 0, 0], ["Ti", "4f", 0.0672, 0.5019, 0.2904], ["Ti", "4f", 0.4213, 0.5004, 0.7055], ["O", "2e", 0.0934, 0.25, 0.2939], ["O", "2e", 0.4216, 0.25, 0.7476], ["O", "2e", 0.5551, 0.25, 0.286], ["O", "2e", 0.5552, 0.25, 0.9846], ["O", "2e", 0.9364, 0.25, 0.9782], ["O", "2e", 0.9505, 0.25, 0.7567], ["O", "4f", 0.0526, 0.048, 0.1316], ["O", "4f", 0.0849, 0.5487, 0.4103], ["O", "4f", 0.1874, 0.5154, 0.7486], ["O", "4f", 0.2447, 0.0459, 0.98], ["O", "4f", 0.3189, 0.5212, 0.2726], ["O", "4f", 0.382, 0.0331, 0.5838], ["O", "4f", 0.4913, 0.5337, 0.8681]]}}, "notes_on_the_results": {"notes": ["Relaxed BaNd₂Ti₃O₁₀: space group P2_1/m, 64 atoms in the primitive cell, 13.50 Å³ per atom, 5.61 g/cm³", "Neighbours: Ba1 has 8 O (6 at 2.68 to 2.83 and 2 at 3.42 to 3.46 Å) [3 more O at 3.88 to 3.91 Å]. Ba2 has 9 O at 2.70 to 3.25 Å [1 more O at 3.63 Å]. Nd1 has 8 O at 2.44 to 2.58 Å [3 more O at 3.27 to 3.28 Å]. Nd2 has 11 O at 2.38 to 2.89 Å [1 more O at 3.47 Å]. Nd3 has 9 O at 2.38 to 2.82 Å [1 more O at 3.31 Å]. Nd4 has 10 O at 2.41 to 2.97 Å [2 more O at 3.27 Å]. Ti1 and Ti2 have 6 O at 1.91 to 1.99 Å [TiO₆ octahedron, angles 87 to 93°]. Ti3 has 6 O (5 at 1.75 to 2.03 and 1 at 2.42 Å) [TiO₆ octahedron, uneven bonds, angles 77 to 104°]. Ti4 has 6 O (1 at 1.74, 4 at 1.96 to 2.01 and 1 at 2.50 Å) [TiO₆ octahedron, uneven bonds, angles 75 to 108°]. O1 and O11 have 2 Ti at 1.91 to 1.97 Å (162 to 173° apart), 2 Nd at 2.49 to 2.89 Å and 1 Ba at 3.18 to 3.42 Å. O2, O3, O4 and O5 have 2 Ti at 1.96 to 1.99 Å (143 to 165° apart) and 2 Nd at 2.38 to 2.75 Å. O6 and O9 have 2 Ti at 2.01 to 2.03 Å (143 to 144° apart) and 2 Nd at 2.38 to 2.45 Å. O7 and O13 have 2 Ti (1 at 1.91 to 1.93 and 1 at 2.42 to 2.50 Å) and 3 Nd at 2.39 to 2.82 Å. O8 and O12 have 1 Ti at 1.74 to 1.75 Å and 3 Ba at 2.68 to 2.86 Å. O10 has 2 Ti at 1.99 Å (152° apart) and 3 Nd (1 at 2.50, 1 at 2.82 and 1 at 2.97 Å). The shortest Nd–Ti distance is 3.33 Å, Ba–Ti 3.59 Å, Nd–Nd 3.74 Å, Ti–Ti 3.76 Å and Ba–Ba 3.83 Å.", "DFT ends in this structure from a learned potential's guess, which lay near the starting structure.", "Formation energy: −3.543 eV per atom, from bcc Ba (space group Im-3m), double hcp Nd (space group P6_3/mmc), hcp Ti (space group P6_3/mmc) and O₂ molecules.", "Magnetism: no moments. Nd's 4f moment is left out, since its 4f electrons are held in the core.", "r²SCAN had relaxed the crystal to 13.15 Å³ per atom.", "Band gap (B3LYP): 4.22 eV. Whether it is direct is left open, since the calculated cell is nearly 2 copies of a smaller one, whose bands it folds together. On this structure r²SCAN's gap is 2.81 eV."]}, "run_times": {"this_calculation": ["The learned potential PET-OMat, first guess at the structure, which DFT may not use (64 atoms): 10 s on 4 vCPUs (Intel Xeon).", "Our DFT code, r²SCAN single point, 4 runs (64 atoms): from 20 s (8 k-points) to 69 s (48 k-points) on 16 vCPUs, summing to 3.1 min.", "Our DFT code, r²SCAN relaxation (64 atoms, 12 k-points, 9 steps): 54 s on 16 vCPUs (AMD EPYC).", "Our DFT code, B3LYP relaxation (64 atoms, 8 k-points, 13 steps): 36 min on 32 vCPUs (AMD EPYC).", "Our DFT code, r²SCAN single point with band energies, 2 runs (64 atoms, 12 k-points): 16 s (bands at 11 k-points) and 38 s (bands at 59 k-points) on 16 vCPUs (AMD EPYC).", "Our DFT code, B3LYP single point (64 atoms, 12 k-points): 6.0 min on 32 vCPUs (AMD EPYC).", "Together these used 24 vCPU-hours."]}}